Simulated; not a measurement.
{"formula": "Ca6Si2ON", "space_group": "Fm-3m", "property": "plasma frequency and Fermi velocity", "method": {"name": "r²SCAN", "program": "The DFT code and BoltzTraP2 26.3.1", "known_error": "In our tests on 28 metals, its plasma frequencies missed the measured ones by 13% in the median and were mostly too high, most of all in the magnets Fe and FeSn, at 1.7 and 2.6 times the measured."}, "notes": ["BoltzTraP2 interpolated the bands from 104 irreducible k-points. The sums over the Fermi surface are at 300 K, without spin–orbit coupling. The plasma frequency is Drude's, unscreened. All electrons are taken to have one mean free path λ, which isn't calculated. Correlations that make electrons heavier are left out."], "structure": {"cell": {"a": 9.473}, "sites": [["Ca", "24e", 0.2518, 0, 0], ["Si", "8c", 0.25, 0.25, 0.25], ["O", "4a", 0, 0, 0], ["N", "4b", 0.5, 0.5, 0.5]], "relaxed_in": "r²SCAN", "starting_structure": "a calculated one from the Alexandria database"}, "values": {"plasma_frequency_eV": 2.76, "rms_fermi_velocity_1e5_m_per_s": 3.52, "resistivity_times_mean_free_path_1e-16_ohm_m2": 26.2}, "ground_state": {"method": "r²SCAN", "program": "dft", "energy_above_hull_meV_per_atom": 19, "magnetic_order": "none"}, "notes_on_the_results": {"notes": ["On their own k-mesh, these sums have 0.50 states per eV and atom at the Fermi level."]}, "run_times": {"this_property": ["r²SCAN single point with band energies (10 atoms, 6×6×6 k-mesh, bands at 20 k-points): 8 s on 4 vCPUs (AMD EPYC).", "r²SCAN single point with band energies, 3 runs (10 atoms, 6×6×6 k-mesh): from 8 s (bands at 104 k-points) to 10 s (bands at 320 k-points) on 16 vCPUs (AMD EPYC), summing to 27 s.", "BoltzTraP2, band interpolation and Boltzmann transport, 3 runs (10 atoms, 3 bands): from 3 s (20 irreducible k-points) to 4 s (104 irreducible k-points) on 4 vCPUs (AMD EPYC), summing to 11 s.", "Together these used 8.5 vCPU-minutes."]}}